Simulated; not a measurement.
{"formula": "Sc4SiC2Sb", "space_group": "P-6m2", "property": "Mössbauer parameters", "of": {"nucleus": "121Sb"}, "method": {"name": "r²SCAN", "program": "dft", "known_error": "In our tests its isomer shifts missed 16 measured ones by 0.5 mm/s on average, and its quadrupole couplings missed 83 measured ones of various elements, three of them Sb's, by 10% in the median."}, "notes": ["The parameters are for atoms at rest. Velocities are for the γ ray of 37.13 keV. The coupling is eQVzz, for the ground level's tabulated quadrupole moment Q of −543 mb (Stone, IAEA, INDC(NDS)-0833, 2021).", "The isomer shift is against InSb, from the density at the nucleus by a straight line that is fitted to the measured shifts of 16 sites. In our tests that line put InSb itself at +0.47 mm/s, and not at zero. How well it ranks similar crystals hasn't been tested.", "Spin–orbit coupling is left out, which can move the gradients at and beside Sb. In our tests it moved some heavy elements' by next to nothing, and Bi's in Bi₂Se₃ by over half."], "structure": {"cell": {"a": 3.367, "c": 14.015}, "sites": [["Sc", "2g", 0, 0, 0.3261], ["Sc", "2h", "1/3", "2/3", 0.1523], ["Si", "1a", 0, 0, 0], ["C", "2i", "2/3", "1/3", 0.2442], ["Sb", "1d", "1/3", "2/3", 0.5]], "relaxed_in": "r²SCAN", "starting_structure": "a calculated one from the Open Quantum Materials Database"}, "values": {"sites": {"Sb": {"isomer_shift_mm_per_s": -0.88, "quadrupole_coupling_mm_per_s": 16.05, "Vzz_1e21_V_per_m2": -36.6, "asymmetry": 0, "Vzz_axis": "along c"}}}, "ground_state": {"method": "r²SCAN", "program": "dft", "energy_above_hull_meV_per_atom": 61, "magnetic_order": "none"}, "notes_on_the_results": {"notes": ["By Löwdin's projections, Sb's valence shell holds 1.71 s and 3.66 p electrons, of which the p orbital along the axis of Vzz holds 1.48 electrons, and the two across it 1.09 each on average. These counts move charge from anions to cations, so they compare only between sites with like neighbours, and to about 0.03 electron. In our tests such counts followed large changes of a gradient, but not always those of about 10%. In a few test crystals an s electron was worth about −19 mm/s of shift, and a p electron +1."]}, "run_times": {"this_property": ["r²SCAN single point with electric field gradients (8 atoms, 3,456 k-points): 13 s on 16 vCPUs (AMD EPYC).", "r²SCAN single point with electric field gradients (8 atoms, 1,805 k-points): 20 s on 4 vCPUs (AMD EPYC).", "r²SCAN single point (8 atoms, 900 k-points): 20 s on 4 vCPUs (AMD EPYC).", "Together these used 6.1 vCPU-minutes."]}}